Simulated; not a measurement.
{"material": "amorphous SiO₂/largely crystalline HfO₂ with an oxide layer of 75% Be and 25% Sc", "family": "dipole layers between amorphous silica and largely crystalline hafnia", "design": {"dopant": "Sc", "codopant": "Be", "share": 75}, "added_cations_1e14_per_cm2": {"Be": 5.44, "Sc": 1.81}, "method": "Learned potentials made this structure. NEP89 quenched the two films, and PET-MAD relaxed them, and then, with every mass set to 25 u, melted the middle of the stack at 5000 K, held it at 3200 K for 4.5 ps, cooled it to 1400 K in 9 ps and then to 100 K, and relaxed it. r²SCAN at 500 eV (PAW, Γ point, dipole correction) then relaxed it for up to 12 steps, towards 0.12 eV/Å. Atoms tagged 0 stayed where the potentials put them, and those tagged 2 moved as one body. The undoped stacks' and crystalline oxides' values were calculated beforehand in the DFT code, with the same PAW files. A threshold shift is the vacuum step of a blank, which is the same stack with a layer of HfO₂, less this stack's.", "check_against_measurements": "This method missed its check: for six elements, differences between mean shifts were 0.32 V off, where 0.25 was allowed and predicting no change gives 0.44. That supports a large change's direction, and not its size. The other quantities are unchecked. No measured shift was compared for Be. Measured with Sc alone, in other stacks: −0.05 V for a whole film of its oxide, with fixed charge taken out (Adachi et al., ECS Transactions 11(4), 157, 2007).", "limits": "There is no silicon channel, gate metal or fixed charge, and the layer was put at the interface by hand. The potentials have no explicit long-range electrostatics. PET-MAD's energies favour large dipoles more than r²SCAN's do, so it probably exaggerates differences between layers. The slab's free faces can set its gap. The melt's height is fixed by an assumed volume for each oxide, which the added thickness mostly repeats.", "note": "This is one small glass. Its step scatters from glass to glass by 0.6 to 1.2 V, depending on the layer, so only the mean of many is a prediction. A state's shares are as the DFT code divides it among the atoms, and another division would give other shares.", "zero_of_the_shifts": "The blank only adds HfO₂ to HfO₂, which should shift nothing, yet its vacuum step lies 0.26 ± 0.05 V from that of the stack with no layer, for an unknown cause. So the zero of these shifts is unsure by about that much, and those from the blank were mostly more negative than the measured ones.", "threshold_shift_of_all_cells_V": {"mean": 0.051, "standard_error": 0.065, "cells": 128, "mean_from_the_stack_with_no_layer": 0.316}, "r2SCAN": {"vacuum_step_hafnia_less_silica_eV": -1.458, "slab_gap_eV": 4.184, "highest_filled_state_shares": {"O": 0.95, "Si": 0.04, "Hf": 0.0, "Be": 0.01, "Sc": 0.0}, "lowest_empty_state_shares": {"O": 0.39, "Si": 0.0, "Hf": 0.61, "Be": 0.0, "Sc": 0.0}, "threshold_shift_V": 0.106, "largest_force_left_eV_per_angstrom": 0.105, "dopants": {"Be": {"effective_coordination_number": 3.35, "oxygen_bond_angstrom": 1.594, "share_of_its_oxygens_on_Si": 0.44, "share_of_its_oxygens_on_Hf": 0.72}, "Sc": {"effective_coordination_number": 3.75, "oxygen_bond_angstrom": 2.035, "share_of_its_oxygens_on_Si": 0.14, "share_of_its_oxygens_on_Hf": 0.86}}, "Si_O_Si_bridges": 42, "oxygens_on_one_Si": 11, "O_O_bonds": 0}, "structure_from_the_learned_potentials": {"cell_angstrom": [10.5, 10.5, 28.0], "elements": "O O O O Si O O Si O Si O Si O O O O O Si Si O O Si Si Si O Si O O O Si O O O Si Si O O O Si O Si O O Si O Si O O Si O O O O O Si O O O O O O Si O Si Si O O O Si O O Si O O Hf O O O O O Hf O Hf Hf O O O Hf Hf O Hf Hf O O Hf Hf O O O O O O O O O Hf O O Hf Hf O O O O O O O Hf O O O Hf Hf Hf O Hf Hf O O O Hf O O O Hf O O O Hf O Hf O Hf O Be Be O Be Sc O O O Sc Be Be O O O O O Be", "tags": "11101010110011101010101001111111010100000111000000000001100111001111000111221212221211212222211111112212122121221211212111211122221221122111212211111111111111111", "positions_angstrom": [[3.496, 5.236, 11.824], [5.703, 8.932, 9.026], [9.756, 2.276, 12.198], [5.884, 2.443, 5.657], [0.803, 2.034, 11.676], [0.564, 1.267, 5.572], [7.304, 1.468, 12.448], [8.22, 1.629, 8.457], [8.35, 7.105, 10.155], [4.246, 5.08, 10.462], [4.979, 0.571, 7.423], [3.121, 4.092, 7.84], [3.747, 9.408, 14.204], [0.741, 9.522, 9.88], [0.344, 8.4, 12.246], [8.508, 2.124, 5.418], [9.178, 10.36, 11.37], [9.2, 8.319, 6.035], [1.658, 8.345, 9.21], [8.0, 7.351, 5.429], [5.629, 1.023, 9.906], [5.835, 0.018, 8.676], [3.742, 7.86, 13.655], [1.862, 1.843, 8.935], [3.276, 1.653, 5.789], [4.544, 7.781, 9.19], [8.327, 1.992, 10.014], [3.244, 4.929, 9.19], [7.293, 5.289, 13.463], [1.428, 7.201, 11.873], [5.411, 5.084, 14.986], [1.363, 7.057, 10.227], [7.012, 6.582, 7.706], [6.206, 6.279, 14.21], [3.934, 6.487, 6.327], [2.86, 7.875, 12.322], [9.583, 1.3, 7.654], [5.411, 6.386, 5.633], [4.66, 1.943, 6.607], [0.157, 7.94, 5.385], [6.974, 6.236, 6.104], [1.107, 0.444, 12.217], [3.19, 1.817, 9.87], [8.594, 1.385, 11.485], [1.915, 0.639, 7.843], [9.534, 1.0, 6.051], [1.792, 3.168, 7.972], [2.84, 7.321, 5.468], [8.152, 7.243, 8.666], [7.395, 0.229, 8.269], [2.162, 9.77, 5.582], [4.149, 7.168, 7.769], [7.429, 4.682, 5.786], [3.195, 5.057, 6.552], [1.643, 8.293, 5.965], [4.632, 1.449, 12.135], [5.0, 6.535, 10.136], [9.048, 9.944, 5.784], [7.467, 2.858, 7.699], [5.284, 7.36, 13.443], [5.072, 3.625, 10.521], [5.86, 1.366, 13.205], [4.41, 3.12, 7.696], [1.981, 0.748, 6.198], [4.602, 2.059, 10.612], [0.675, 1.846, 10.036], [3.224, 8.663, 9.549], [1.81, 3.128, 12.112], [7.337, 3.072, 6.091], [9.196, 7.953, 7.638], [1.437, 8.235, 7.562], [0.2, 9.778, 11.402], [5.287, 8.694, 16.277], [0.382, 8.612, 18.864], [2.16, 0.571, 22.187], [0.407, 6.97, 22.611], [2.794, 4.354, 14.114], [2.163, 9.818, 20.602], [7.483, 0.804, 19.217], [5.66, 9.825, 20.599], [9.159, 0.573, 22.185], [5.66, 7.298, 20.8], [8.958, 10.105, 18.468], [5.66, 0.575, 22.183], [6.319, 6.262, 17.769], [3.101, 1.573, 15.216], [5.66, 2.048, 20.793], [8.849, 5.403, 14.985], [7.411, 8.412, 21.083], [7.41, 4.53, 22.556], [5.659, 5.825, 22.188], [0.411, 3.158, 21.085], [3.911, 4.529, 22.559], [0.636, 3.32, 18.937], [7.024, 7.894, 17.078], [1.059, 2.173, 17.089], [3.86, 5.922, 18.205], [3.83, 3.391, 19.046], [10.448, 4.311, 14.791], [2.202, 9.241, 16.593], [0.41, 4.528, 22.556], [9.16, 7.293, 20.79], [9.621, 2.913, 17.065], [7.413, 6.972, 22.61], [7.444, 8.625, 18.941], [7.411, 3.162, 21.082], [2.16, 7.291, 20.797], [3.131, 7.033, 14.919], [3.909, 8.41, 21.087], [9.275, 4.309, 18.462], [7.41, 9.78, 22.558], [0.408, 9.777, 22.553], [7.364, 3.685, 18.885], [2.16, 2.041, 20.795], [5.349, 1.04, 18.205], [3.579, 8.628, 18.798], [3.908, 6.971, 22.615], [4.037, 3.327, 15.204], [9.161, 2.044, 20.795], [2.139, 3.927, 16.677], [0.249, 0.596, 18.229], [2.115, 4.92, 18.49], [3.909, 3.161, 21.084], [3.568, 7.669, 17.023], [8.88, 5.758, 17.058], [2.014, 9.997, 18.488], [2.159, 5.821, 22.188], [5.659, 4.576, 20.601], [3.909, 1.721, 22.611], [3.911, 9.779, 22.56], [1.471, 5.586, 14.956], [7.409, 1.722, 22.608], [9.157, 9.821, 20.6], [4.977, 3.242, 16.97], [5.52, 4.583, 18.423], [9.161, 4.57, 20.599], [0.41, 1.719, 22.614], [0.238, 5.797, 18.746], [10.389, 7.238, 17.309], [7.944, 0.716, 16.81], [9.16, 5.824, 22.182], [10.352, 6.88, 15.257], [0.411, 8.407, 21.082], [2.162, 4.57, 20.604], [6.614, 3.992, 14.343], [5.976, 0.492, 19.506], [2.738, 1.298, 17.93], [2.37, 4.499, 12.554], [2.044, 0.076, 14.775], [7.293, 7.041, 15.181], [7.842, 3.595, 15.221], [0.381, 1.139, 15.457], [8.896, 1.924, 15.535], [5.103, 9.691, 14.989], [6.861, 1.182, 17.815], [5.964, 0.208, 14.297], [8.969, 8.664, 16.948], [5.639, 2.788, 14.009], [1.198, 5.91, 12.823], [1.796, 6.5, 16.954], [4.186, 2.084, 18.015]]}, "structure_after_r2SCAN": {"cell_angstrom": [10.5, 10.5, 28.0], "elements": "O O O O Si O O Si O Si O Si O O O O O Si Si O O Si Si Si O Si O O O Si O O O Si Si O O O Si O Si O O Si O Si O O Si O O O O O Si O O O O O O Si O Si Si O O O Si O O Si O O Hf O O O O O Hf O Hf Hf O O O Hf Hf O Hf Hf O O Hf Hf O O O O O O O O O Hf O O Hf Hf O O O O O O O Hf O O O Hf Hf Hf O Hf Hf O O O Hf O O O Hf O O O Hf O Hf O Hf O Be Be O Be Sc O O O Sc Be Be O O O O O Be", "tags": "11101010110011101010101001111111010100000111000000000001100111001111000111221212221211212222211111112212122121221211212111211122221221122111212211111111111111111", "positions_angstrom": [[3.423, 5.271, 11.823], [5.681, 8.944, 9.028], [9.706, 2.397, 12.165], [5.884, 2.443, 5.657], [0.754, 2.14, 11.664], [0.564, 1.267, 5.572], [7.285, 1.57, 12.409], [8.22, 1.629, 8.457], [8.321, 7.156, 10.161], [4.189, 5.12, 10.466], [4.979, 0.571, 7.423], [3.121, 4.092, 7.84], [3.473, 9.815, 14.06], [0.764, 9.63, 9.87], [0.118, 8.481, 12.149], [8.508, 2.124, 5.418], [9.128, 10.481, 11.293], [9.2, 8.319, 6.035], [1.632, 8.412, 9.191], [8.0, 7.351, 5.429], [5.635, 1.068, 9.873], [5.835, 0.018, 8.676], [3.5, 8.256, 13.572], [1.862, 1.843, 8.935], [3.276, 1.653, 5.789], [4.517, 7.8, 9.189], [8.306, 2.093, 9.98], [3.203, 4.946, 9.184], [7.183, 5.848, 13.11], [1.241, 7.327, 11.796], [5.25, 5.473, 14.493], [1.251, 7.131, 10.162], [7.012, 6.582, 7.706], [6.009, 6.759, 13.842], [3.934, 6.487, 6.327], [2.61, 8.088, 12.259], [9.583, 1.3, 7.654], [5.411, 6.386, 5.633], [4.66, 1.943, 6.607], [0.157, 7.94, 5.385], [6.974, 6.236, 6.104], [1.015, 0.546, 12.23], [3.181, 1.839, 9.852], [8.561, 1.497, 11.447], [1.915, 0.639, 7.843], [9.534, 1.0, 6.051], [1.792, 3.168, 7.972], [2.84, 7.321, 5.468], [8.152, 7.243, 8.666], [7.395, 0.229, 8.269], [2.162, 9.77, 5.582], [4.149, 7.168, 7.769], [7.429, 4.682, 5.786], [3.195, 5.057, 6.552], [1.643, 8.293, 5.965], [4.583, 1.548, 12.063], [4.955, 6.564, 10.149], [9.048, 9.944, 5.784], [7.467, 2.858, 7.699], [5.031, 7.842, 13.18], [5.053, 3.689, 10.483], [5.817, 1.615, 13.103], [4.41, 3.12, 7.696], [1.981, 0.748, 6.198], [4.601, 2.12, 10.542], [0.67, 1.908, 10.033], [3.2, 8.686, 9.534], [1.739, 3.23, 12.155], [7.337, 3.072, 6.091], [9.196, 7.953, 7.638], [1.437, 8.235, 7.562], [0.135, 9.885, 11.359], [5.014, 9.29, 16.173], [-0.019, 9.226, 18.649], [1.715, 1.199, 21.981], [-0.038, 7.598, 22.405], [2.534, 4.637, 14.138], [1.718, 10.446, 20.396], [7.053, 1.334, 18.986], [5.216, 10.453, 20.393], [8.714, 1.2, 21.979], [5.215, 7.926, 20.594], [8.558, 10.685, 18.228], [5.215, 1.203, 21.977], [5.445, 6.93, 17.241], [3.18, 1.908, 14.952], [5.215, 2.676, 20.587], [8.607, 5.974, 14.732], [6.966, 9.04, 20.877], [6.966, 5.158, 22.35], [5.215, 6.452, 21.982], [-0.034, 3.786, 20.879], [3.466, 5.157, 22.353], [0.148, 3.986, 18.8], [6.729, 8.37, 16.782], [0.608, 2.794, 17.048], [3.41, 6.517, 18.402], [3.427, 3.942, 18.824], [10.158, 4.79, 14.698], [1.872, 9.779, 16.4], [-0.035, 5.156, 22.35], [8.716, 7.921, 20.584], [9.176, 3.554, 16.911], [6.968, 7.6, 22.404], [7.078, 9.108, 18.673], [6.966, 3.79, 20.876], [1.715, 7.918, 20.59], [2.992, 7.404, 14.873], [3.464, 9.038, 20.88], [8.803, 4.985, 18.239], [6.965, 10.408, 22.352], [-0.036, 10.405, 22.347], [6.898, 4.4, 18.656], [1.715, 2.669, 20.589], [4.957, 1.662, 17.946], [3.227, 9.249, 18.648], [3.463, 7.598, 22.409], [4.047, 3.679, 14.821], [8.716, 2.672, 20.589], [1.596, 4.569, 16.614], [-0.157, 1.203, 18.132], [1.629, 5.583, 18.362], [3.464, 3.789, 20.878], [3.432, 8.095, 17.0], [8.367, 6.494, 16.851], [1.636, 10.549, 18.242], [1.715, 6.449, 21.982], [5.214, 5.204, 20.395], [3.464, 2.349, 22.405], [3.466, 10.407, 22.354], [1.268, 5.944, 14.955], [6.964, 2.35, 22.402], [8.713, 10.449, 20.394], [4.531, 3.89, 16.715], [5.023, 5.187, 18.217], [8.716, 5.198, 20.392], [-0.035, 2.347, 22.408], [-0.24, 6.458, 18.51], [10.076, 7.883, 17.064], [7.634, 1.362, 16.6], [8.715, 6.452, 21.976], [10.163, 7.342, 15.083], [-0.034, 9.035, 20.876], [1.717, 5.198, 20.397], [6.494, 4.498, 13.921], [5.548, 1.05, 19.24], [2.336, 1.872, 17.679], [2.177, 4.694, 12.539], [1.854, 0.59, 14.702], [6.999, 7.555, 14.882], [7.606, 4.192, 14.955], [0.166, 1.781, 15.354], [8.65, 2.532, 15.311], [4.767, 10.201, 14.902], [6.485, 1.743, 17.574], [5.811, 0.584, 14.297], [8.64, 9.283, 16.667], [5.672, 3.156, 13.655], [1.052, 6.027, 12.717], [1.536, 7.134, 16.886], [3.767, 2.674, 17.764]]}, "run_times": ["melt and quench of 2 cells with the learned potential PET-MAD, 64 runs (161 atoms): 1,920 to 4,810 s each on 4 vCPUs (AMD EPYC, Intel Xeon).", "r²SCAN relaxation, 128 runs (161 atoms): 111 to 1,269 s each on 16 vCPUs (AMD EPYC, Intel Xeon).", "HSE06 single point, 4 runs (161 atoms): 605 to 812 s each on 16 vCPUs (AMD EPYC, Intel Xeon)."]}